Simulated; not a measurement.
{"formula": "HgIrBr6", "space_group": "C2/m", "property": "electric field gradients and quadrupole couplings", "method": {"name": "r²SCAN+rVV10", "program": "dft", "known_error": "These runs use the DFT code's usual PAW data, as the ground state did."}, "notes": ["The gradients are for atoms at rest. Vzz is the tensor's principal value of largest size. A coupling is the size of eQVzz/h, for the isotope's tabulated quadrupole moment Q (Stone, IAEA, INDC(NDS)-0833, 2021). A site's number counts its element's sites in the structure's order.", "Spin–orbit coupling is left out, which can move the gradients at and beside Hg and Ir. In our tests it moved some heavy elements' by next to nothing, and Bi's in Bi₂Se₃ by over half.", "We haven't compared a gradient at Hg with measurement, so the known error doesn't cover it.", "The gradient at Ir depends on how its open d shell is filled, which spin–orbit coupling, left out here, can change. In our tests on four salts of Fe with nearly degenerate d orbitals, the splittings were mostly 1.6 to 3 times too large.", "The remaining notes are on the crystal's structure and ground state.", "Without a U, r²SCAN+rVV10 can turn an insulating oxide or halide with moments into a metal.", "The magnetic orders were compared without spin–orbit coupling, which is strong on Ir, and can change which is lowest.", "r²SCAN+rVV10 can give a metal moments that are too large, or that the real one lacks, and can choose the wrong order."], "caution": "The crystal's structure or ground state is in some doubt; see the notes after the results.", "structure": {"cell": {"a": 6.858, "b": 10.829, "c": 6.601, "beta": 110.96}, "sites": [["Hg", "2a", 0, 0, 0], ["Ir", "2d", 0, 0.5, 0.5], ["Br", "4i", 0.2851, 0, 0.7263], ["Br", "8j", 0.2249, 0.3374, 0.7342]], "relaxed_in": "r²SCAN+rVV10", "starting_structure": "a calculated one from the Alexandria database"}, "values": {"sites": {"Hg": {"Vzz_1e21_V_per_m2": 36.3, "asymmetry": 0.35, "Vzz_axis": "at 90° to its shortest bond (to Br)", "isotope": "201Hg", "quadrupole_coupling_size_MHz": 340, "highest_NQR_line_MHz": 173}, "Ir": {"Vzz_1e21_V_per_m2": -11.8, "asymmetry": 0.65, "isotope": "191Ir", "quadrupole_coupling_size_MHz": 233, "highest_NQR_line_MHz": 124}, "Br1": {"Vzz_1e21_V_per_m2": 44.0, "asymmetry": 0.35, "isotope": "79Br", "quadrupole_coupling_size_MHz": 328, "highest_NQR_line_MHz": 167}, "Br2": {"Vzz_1e21_V_per_m2": -40.7, "asymmetry": 0.7, "isotope": "79Br", "quadrupole_coupling_size_MHz": 304, "highest_NQR_line_MHz": 164}}}, "ground_state": {"method": "r²SCAN+rVV10", "program": "dft", "energy_above_hull_meV_per_atom": 55, "magnetic_order": "antiferromagnetic"}, "notes_on_the_results": {"notes": ["The gradient at Ir is less sure than the known error says.", "At Ir, Br1 and Br2, a coarser mesh of k-points may change the gradient by up to a quarter, or by 0.04 × 10²¹ V/m² where it is small.", "The gradients are those of the magnetic state, whose order, uneven filling of the orbitals or slight distortion can give a site a gradient or an asymmetry that the structure's symmetry forbids. Where it makes a site's atoms differ, the largest is given. Vzz runs from −40.7 to −36.4 at Br2. An NQR line leaves out the hyperfine field of that order, which would split it.", "The remaining notes are on the crystal's structure and ground state.", "In its magnetic order, a distortion strains the crystal by up to 0.2% and shifts atoms by up to 0.03 Å, which is averaged out in the structure that is given.", "We don't give the band gap with spin–orbit coupling, which is in doubt."]}, "run_times": {"this_property": ["r²SCAN+rVV10 single point with electric field gradients (16 atoms, 480 k-points, spin-polarised): 1.8 min on 16 vCPUs (Intel Xeon).", "r²SCAN+rVV10 single point with electric field gradients on a coarser k-mesh as a check (16 atoms, 224 k-points, spin-polarised): 2.0 min on 16 vCPUs (Intel Xeon).", "Together these used 60 vCPU-minutes."]}}